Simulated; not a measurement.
{"series": "Cl in place of O at the interface, for monoclinic ZrO₂ between electrodes, by the electrode", "what_changes": "the electrode", "about": "These values are gathered from the members' own records, and the series may have further members that aren't given here. A pair of members is compared in the methods that have both. The methods disagree on it if two put it in opposite orders, each by more than any stated margin, and it's otherwise too close to tell if one is within that margin. Signs are counted likewise. A percentage is null where the mean size is within the margin. Agreement between methods doesn't show that they're right.", "quantities": [{"quantity": "the formation energy at the electrode's Fermi level, with atoms from their elements, in eV", "methods_and_checks": ["Plane-wave PAW DFT, with waves that fade out about a cutoff of 510 eV and end at 561, a shifted 2×2×1 k-mesh and 0.2 eV of Gaussian smearing, extrapolated to none. The meta-GGA r²SCAN relaxed all the atoms, and so did the screened hybrid HSE06 for a defect that was put over 3.5 Å into the oxide. The other values, with the meta-GGA LAK's and the GGA PBEsol's, are single points on r²SCAN's structures. Each functional's last run had a search for lower electronic states, and a free spin unless a note says otherwise. A hybrid gives the oxide the widest gap of these, and is the least suited to the metal. Against 10 measured barriers for electrons, in stacks with stoichiometric interfaces, HSE06 was 1.34 eV off on average (42% of their size), mostly too low. That failed our check, as it did no better between like cases than predicting no change. Against 8 measured barriers for electrons, in stacks with oxidised interfaces, HSE06 was 0.80 eV off on average (25% of their size), mostly too low. That failed our check, as it did no better between like cases than predicting no change. A defect's shift of the barrier had the measured sign in 9 of 9 cases in HSE06, as a median over sites, though 7 of those medians were under 0.1 eV. No formation energy or size of a shift was checked. The members also differ in their sites' own bonding. Each stack has its own density, of 6 to 11 × 10¹³ defects per cm², and no energy is corrected to a lone defect."], "members": [{"member": "TiN(001) with 5.5 more O per nm², on the oxide's (010) face, 2.1 Å from the electrode's outer plane at interface 1, where O124 had two Zr and one Ti", "HSE06": 3.03, "LAK": 3.57, "r²SCAN": 3.18, "PBEsol": 2.69}, {"member": "TiN(001), on the oxide's (010) face, 2.3 Å from the electrode's outer plane at interface 1, where O124 had two Zr and one Ti", "note": "In r²SCAN O125 has left its site, 2.2 Å from the electrode's outer plane at interface 1, for a place 1.9 Å away and 4.1 Å from the electrode's outer plane at interface 1, in the monoclinic ZrO₂. So the values are of the defect together with that rearrangement. In LAK and PBEsol the oxide's inner atoms hold a little charge at the Fermi level, in the tails of the electrode's states or in states of their own. The electrode has drawn O outwards, so that the oxide's outer layers are rebuilt and have O vacancies of their own. This stack's scavenging energies on an inner site of N are for the electrode's middle plane. ", "HSE06": 4.47, "LAK": 4.58, "r²SCAN": 4.33, "PBEsol": 3.93}], "agreement": {"margin": 0.05, "all methods": {"on_each_member's_sign": {"agree": 2, "disagree": 0}, "on_each_pair's_order": {"agree": 1, "disagree": 0}}, "LAK against HSE06": {"on_each_member's_sign": {"agree": 2, "disagree": 0}, "on_each_pair's_order": {"agree": 1, "disagree": 0}, "mean_difference": 0.325, "mean_absolute_difference_as_percent_of_the_mean_size": 8.7, "mean_absolute_difference_in_changes_between_members_as_percent_of_their_mean_size": 29.9}, "r²SCAN against HSE06": {"on_each_member's_sign": {"agree": 2, "disagree": 0}, "on_each_pair's_order": {"agree": 1, "disagree": 0}, "mean_difference": 0.005, "mean_absolute_difference_as_percent_of_the_mean_size": 3.9, "mean_absolute_difference_in_changes_between_members_as_percent_of_their_mean_size": 20.1}, "PBEsol against HSE06": {"on_each_member's_sign": {"agree": 2, "disagree": 0}, "on_each_pair's_order": {"agree": 1, "disagree": 0}, "mean_difference": -0.44, "mean_absolute_difference_as_percent_of_the_mean_size": 11.7, "mean_absolute_difference_in_changes_between_members_as_percent_of_their_mean_size": 13.9}}}, {"quantity": "the shift of the electron barrier at the nearer interface, scaled in proportion to 10¹⁴ defects per cm², in eV", "methods_and_checks": ["Plane-wave PAW DFT, with waves that fade out about a cutoff of 510 eV and end at 561, a shifted 2×2×1 k-mesh and 0.2 eV of Gaussian smearing, extrapolated to none. The meta-GGA r²SCAN relaxed all the atoms, and so did the screened hybrid HSE06 for a defect that was put over 3.5 Å into the oxide. The other values, with the meta-GGA LAK's and the GGA PBEsol's, are single points on r²SCAN's structures. Each functional's last run had a search for lower electronic states, and a free spin unless a note says otherwise. A hybrid gives the oxide the widest gap of these, and is the least suited to the metal. Against 10 measured barriers for electrons, in stacks with stoichiometric interfaces, HSE06 was 1.34 eV off on average (42% of their size), mostly too low. That failed our check, as it did no better between like cases than predicting no change. Against 8 measured barriers for electrons, in stacks with oxidised interfaces, HSE06 was 0.80 eV off on average (25% of their size), mostly too low. That failed our check, as it did no better between like cases than predicting no change. A defect's shift of the barrier had the measured sign in 9 of 9 cases in HSE06, as a median over sites, though 7 of those medians were under 0.1 eV. No formation energy or size of a shift was checked. The members also differ in their sites' own bonding. Each stack has its own density, of 6 to 11 × 10¹³ defects per cm², and no energy is corrected to a lone defect."], "members": [{"member": "TiN(001) with 5.5 more O per nm², on the oxide's (010) face, 2.1 Å from the electrode's outer plane at interface 1, where O124 had two Zr and one Ti", "HSE06": -0.07, "LAK": -0.08, "r²SCAN": -0.07, "PBEsol": -0.07}, {"member": "TiN(001), on the oxide's (010) face, 2.3 Å from the electrode's outer plane at interface 1, where O124 had two Zr and one Ti", "note": "In r²SCAN O125 has left its site, 2.2 Å from the electrode's outer plane at interface 1, for a place 1.9 Å away and 4.1 Å from the electrode's outer plane at interface 1, in the monoclinic ZrO₂. So the values are of the defect together with that rearrangement. In LAK and PBEsol the oxide's inner atoms hold a little charge at the Fermi level, in the tails of the electrode's states or in states of their own. The electrode has drawn O outwards, so that the oxide's outer layers are rebuilt and have O vacancies of their own. This stack's scavenging energies on an inner site of N are for the electrode's middle plane. ", "HSE06": 0.0, "LAK": 0.01, "r²SCAN": 0.01, "PBEsol": 0.01}], "agreement": {"margin": 0.02, "all methods": {"on_each_member's_sign": {"agree": 1, "disagree": 0, "too_close_to_tell": 1}, "on_each_pair's_order": {"agree": 1, "disagree": 0}}, "LAK against HSE06": {"on_each_member's_sign": {"agree": 1, "disagree": 0, "too_close_to_tell": 1}, "on_each_pair's_order": {"agree": 1, "disagree": 0}, "mean_difference": 0.0, "mean_absolute_difference_as_percent_of_the_mean_size": 28.6, "mean_absolute_difference_in_changes_between_members_as_percent_of_their_mean_size": 28.6}, "r²SCAN against HSE06": {"on_each_member's_sign": {"agree": 1, "disagree": 0, "too_close_to_tell": 1}, "on_each_pair's_order": {"agree": 1, "disagree": 0}, "mean_difference": 0.005, "mean_absolute_difference_as_percent_of_the_mean_size": 14.3, "mean_absolute_difference_in_changes_between_members_as_percent_of_their_mean_size": 14.3}, "PBEsol against HSE06": {"on_each_member's_sign": {"agree": 1, "disagree": 0, "too_close_to_tell": 1}, "on_each_pair's_order": {"agree": 1, "disagree": 0}, "mean_difference": 0.005, "mean_absolute_difference_as_percent_of_the_mean_size": 14.3, "mean_absolute_difference_in_changes_between_members_as_percent_of_their_mean_size": 14.3}}}]}